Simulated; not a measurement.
{"material": "P-4m2 AlInP₂(001) [zincblende (100)] on Pnma GeSe(001)", "family": "junctions of semiconductors and insulators", "design": {"substrate": "GeSe", "film": "AlInP2", "fit": 1}, "method": "One abrupt interface between two stoichiometric slabs in vacuum, at 0 K, with the film strained to the substrate. Indices are on the axes of each space group's standard setting. Each crystal was relaxed beforehand in r²SCAN+rVV10 in VASP. The learned potential PET-MAD ranked its faces and endings, and with D3 chose the arrangement, and but for magnetic metals and some other magnets set the film's thinning and inner displacements and each slab's far face, which DFT holds as they are. r²SCAN+rVV10 in our DFT code (PAW, 480 eV, dipole correction) relaxed up to 6 Å on each side of the interface, and the same atoms of each slab alone, for up to three pairs of endings. The values are those of the pair with the highest work of separation less the cost of its two cuts, which is the potential's less what the bare slabs gain in DFT. Band edges are those of the unstrained bulk crystals in HSE06, plus any spin–orbit shift from r²SCAN in VASP, lined up by the atoms' potentials in each slab's middle, and followed to the interface along any field there.", "check_against_measurements": {"summary": "The valence offsets were compared with published measurements on 103 pairs, whatever face was measured, and the conduction offsets on 40, many of them derived from measured gaps. They were 0.91 and 0.93 eV off (root mean square). Half of the valence offsets were within 0.38 eV, but 19 missed by over 1 eV, and the worst by 3.9 eV. Sorted afterwards, those with a face that is said to be made neutral by a partly filled plane, or with a warning of a field, did no better than predicting no change, and those with a gap of over 6 eV were about 1.2 eV off. The work and the dipole are unchecked. About a fifth of the library was added after this comparison: most of its magnets, ordered alloys and semimetals, every crystal of over 24 atoms, and those with Pr, Nd or a noble gas.", "properties": {"valence offset": {"bar": "missed, with a mean error in a change of 0.92 eV, against a bar of 0.35 and 1.76 for predicting no change", "least_change_taken_as_resolved": "0.95 eV"}, "conduction offset": {"bar": "missed, with a mean error in a change of 0.70 eV, against a bar of 0.35 and 1.42 for predicting no change", "least_change_taken_as_resolved": "0.95 eV"}}}, "warnings": ["Under this face, AlInP₂'s ordered cell has planes with unlike shares of In and Al, where a random alloy's are alike. So its bare levels and the values belong to this ordering and ending, and needn't be the alloy's.", "AlInP₂ is a small ordered cell, which stands for a crystal whose mixed atoms are usually disordered. Its gap and band edges may differ from a random one's by a few tenths of an eV.", "Nothing tests how far the two crystals would react in time, or whether this interface could be grown. Other faces, endings or oxygen contents can give very different values."], "caution": "Some of these results are doubtful; see the notes after them.", "substrate": {"formula": "GeSe", "space_group": "Pnma", "lattice_lengths_A": [10.904, 3.785, 4.571], "face": "(001)", "cells_in_the_ending": 1, "outer_planes_before_relaxing": "Ge, Se₂ at 1.8 Å, Ge at 2.3 Å", "on_the_relaxed_bare_face": "each element's outermost atom lies at a depth of 0.0 Å for Ge and 1.2 Å for Se", "hse06_gap_eV": 1.33, "r2scan_rvv10_gap_without_spin_orbit_coupling_eV": 1.04, "spin_orbit_coupling_included": true, "bare_ionisation_energy_eV": 4.86, "bare_electron_affinity_eV": 3.53}, "film": {"formula": "AlInP2", "space_group": "P-4m2", "lattice_lengths_A": [4.0, 4.0, 5.688], "face": "(001)", "cells_in_the_ending": 2, "outer_planes_before_relaxing": "In, P₂ at 1.5 Å, Al₂ at 2.8 Å", "on_the_relaxed_bare_face": "each element's outermost atom lies at a depth of 0.0 Å for In, 0.4 Å for P and 1.8 Å for Al", "note": "The lattice lengths are the unstrained crystal's, and the bare levels the strained film's.", "hse06_gap_eV": 2.19, "r2scan_rvv10_gap_without_spin_orbit_coupling_eV": 1.84, "spin_orbit_coupling_included": true, "bare_ionisation_energy_eV": 5.12, "bare_electron_affinity_eV": 2.93}, "fit": "8 cells of AlInP₂(001) on 3 of GeSe(001), with [110] along [100], in 123.8 Å² and 248 atoms; the film is strained by +0.4% and −3.6% in the plane and +1.8% along its normal", "values": {"valence_offset_eV": -0.43, "conduction_offset_eV": 0.43, "work_of_separation_J_per_m2": 0.78, "shortest_distance_across_A": 2.31, "interface_dipole_eV": -0.17, "alignment": "straddling (type I), with the lower conduction edge in GeSe and the higher valence edge in GeSe"}, "standard_errors": {}, "definitions": {"valence_offset_eV": "The film's valence edge less the substrate's.", "conduction_offset_eV": "The film's conduction edge less the substrate's.", "work_of_separation_J_per_m2": "The energy to part the interface into two relaxed slabs, with the film still strained.", "shortest_distance_across_A": "The shortest distance between an atom of the substrate and one of the film.", "interface_dipole_eV": "How far joining raises the film's levels against the substrate's, from where a common vacuum level puts them."}, "search": ["the learned potential PET-MAD, with D3's dispersion, relaxed 32 placings, and has a work of separation of 0.74 J/m² for this one", "GeSe ends, before relaxing and in one cell of its face, in Ge, Se₂ at 1.8 Å, Ge at 2.3 Å", "AlInP₂(001) is made neutral by a partly filled outer plane, and ends, before relaxing and in 2 cells of its face, in In, P₂ at 1.5 Å, Al₂ at 2.8 Å", "AlInP₂'s indices are on its ordered cell's axes, and its (001) is the (100) face of its parent zincblende"], "other_endings": [], "bonding": "shortest distance across 2.31 Å (P–Ge, the film's atom first); contacts within 1.17 times their covalent radii and 0.7 Å of both atoms' shortest: P–Ge 3.2 per nm² at 2.31–2.39 Å, In–Se 1.6 per nm² at 2.62–2.64 Å, In–Ge 3.2 per nm² at 2.65–2.79 Å", "structure": {"cell_A": [[0.0, 10.904, 0.0], [-11.356, 0.0, 0.0], [0.0, 0.0, 60.48]], "symbols": "Ge Se Se Ge Ge Se Se Ge Ge Se Se Ge Ge Se Se Ge Ge Se Se Ge Ge Se Se Ge Ge Se Se Ge Ge Se Se Ge Ge Se Se Ge Ge Se Se Ge Ge Se Se Ge Ge Se Se Ge Ge Se Se Ge Ge Se Se Ge Ge Se Se Ge Ge Se Se Ge Ge Se Se Ge Ge Se Se Ge Ge Se Se Ge Ge Se Se Ge Ge Se Se Ge Ge Se Se Ge Ge Se Se Ge Ge Se Se Ge Ge Se Se Ge Ge Se Se Ge Ge Se Se Ge Ge Se Se Ge Ge Se Se Ge Ge Se Se Ge In P P Al Al P P In In P P Al Al P P In In P P Al Al P P In In P P Al Al P P In In P P Al Al P P In In P P Al Al P P In In P P Al Al P P In In P P Al Al P P In In P P Al Al P P In In P P Al Al P P In In P P Al Al P P In In P P Al Al P P In In P P Al Al P P In In P P Al Al P P In In P P Al Al P P In In P P Al Al P P In", "substrate_atoms": 120, "positions_from_the_learned_potential_A": [[-4.73, 0.51, 7.35], [-6.62, 1.53, 8.71], [-4.73, 9.2, 8.63], [-6.63, 4.1, 9.18], [-6.63, 9.58, 10.31], [-4.73, 3.81, 10.85], [-6.62, 7.09, 10.93], [-4.73, 1.29, 11.5], [-4.73, 6.82, 12.62], [-6.62, 1.61, 13.18], [-4.73, 9.29, 13.29], [-6.62, 4.11, 13.77], [-6.62, 9.56, 14.99], [-4.73, 3.84, 15.47], [-6.62, 7.06, 15.57], [-4.73, 1.34, 16.05], [-4.73, 6.8, 17.28], [-6.62, 1.61, 17.76], [-4.73, 9.29, 17.86], [-6.62, 4.11, 18.34], [-6.62, 9.56, 19.56], [-4.73, 3.84, 20.04], [-6.62, 7.06, 20.14], [-4.73, 1.34, 20.62], [-4.73, 6.8, 21.85], [-6.62, 1.61, 22.33], [-4.73, 9.29, 22.43], [-6.62, 4.11, 22.91], [-6.62, 9.56, 24.13], [-4.73, 3.84, 24.61], [-6.53, 7.06, 24.77], [-4.77, 1.34, 25.18], [-4.61, 6.71, 26.44], [-6.71, 1.47, 26.82], [-4.55, 9.26, 27.15], [-6.89, 3.89, 27.62], [-6.46, 9.17, 28.66], [-4.98, 3.17, 29.14], [-6.43, 6.79, 29.13], [-4.01, 6.69, 31.59], [-0.95, 0.51, 7.35], [-2.84, 1.53, 8.71], [-0.95, 9.2, 8.63], [-2.84, 4.1, 9.18], [-2.84, 9.58, 10.31], [-0.95, 3.81, 10.85], [-2.84, 7.09, 10.93], [-0.95, 1.29, 11.5], [-0.94, 6.82, 12.62], [-2.84, 1.61, 13.18], [-0.95, 9.29, 13.29], [-2.84, 4.11, 13.77], [-2.84, 9.56, 14.99], [-0.95, 3.84, 15.47], [-2.84, 7.06, 15.57], [-0.95, 1.34, 16.05], [-0.95, 6.8, 17.28], [-2.84, 1.61, 17.76], [-0.95, 9.29, 17.86], [-2.84, 4.11, 18.34], [-2.84, 9.56, 19.56], [-0.95, 3.84, 20.04], [-2.84, 7.06, 20.14], [-0.95, 1.34, 20.62], [-0.95, 6.8, 21.85], [-2.84, 1.61, 22.33], [-0.95, 9.29, 22.43], [-2.84, 4.11, 22.91], [-2.84, 9.56, 24.13], [-0.95, 3.84, 24.61], [-2.75, 7.07, 24.77], [-0.98, 1.36, 25.21], [-0.86, 6.73, 26.47], [-2.88, 1.64, 26.89], [-0.82, 9.28, 27.18], [-3.04, 4.05, 27.73], [-2.64, 9.82, 28.83], [-1.14, 3.45, 29.3], [-2.42, 7.4, 29.82], [-0.22, 7.17, 31.11], [-8.52, 0.51, 7.35], [-10.41, 1.53, 8.71], [-8.52, 9.2, 8.63], [-10.41, 4.1, 9.18], [-10.41, 9.58, 10.31], [-8.52, 3.81, 10.85], [-10.41, 7.09, 10.93], [-8.52, 1.29, 11.5], [-8.52, 6.82, 12.62], [-10.41, 1.61, 13.18], [-8.52, 9.29, 13.29], [-10.41, 4.11, 13.77], [-10.41, 9.56, 14.99], [-8.52, 3.84, 15.47], [-10.41, 7.06, 15.57], [-8.52, 1.34, 16.05], [-8.52, 6.8, 17.28], [-10.41, 1.61, 17.76], [-8.52, 9.29, 17.86], [-10.41, 4.11, 18.34], [-10.41, 9.56, 19.56], [-8.52, 3.84, 20.04], [-10.41, 7.06, 20.14], [-8.52, 1.34, 20.62], [-8.52, 6.8, 21.85], [-10.41, 1.61, 22.33], [-8.52, 9.29, 22.43], [-10.41, 4.11, 22.91], [-10.41, 9.56, 24.13], [-8.52, 3.84, 24.61], [-10.37, 7.07, 24.78], [-8.58, 1.33, 25.15], [-8.41, 6.71, 26.45], [-10.46, 1.58, 26.9], [-8.32, 9.27, 27.0], [-10.42, 4.0, 27.78], [-10.18, 9.76, 28.69], [-8.62, 3.46, 29.34], [-10.02, 7.21, 29.29], [-8.08, 7.28, 30.85], [-9.51, 7.15, 53.13], [-5.51, 0.06, 52.78], [-7.83, 8.79, 52.79], [-6.68, 7.15, 51.42], [-3.84, 9.87, 51.4], [-5.25, 8.49, 50.06], [-8.1, 0.35, 50.06], [-9.52, 7.14, 48.49], [-6.68, 9.87, 48.49], [-5.26, 0.33, 46.92], [-8.1, 8.5, 46.92], [-6.68, 7.14, 45.6], [-3.84, 9.87, 45.6], [-5.26, 8.51, 44.28], [-8.1, 0.33, 44.28], [-9.52, 7.14, 42.7], [-6.68, 9.87, 42.7], [-5.26, 0.33, 41.12], [-8.1, 8.5, 41.12], [-6.68, 7.14, 39.8], [-3.84, 9.87, 39.8], [-5.26, 8.51, 38.48], [-8.1, 0.33, 38.48], [-9.49, 7.16, 36.86], [-6.76, 9.78, 36.9], [-5.33, 0.25, 35.41], [-8.13, 8.49, 35.18], [-6.62, 7.08, 33.98], [-3.83, 10.06, 33.96], [-5.12, 8.47, 32.67], [-8.24, 0.57, 32.49], [-6.97, 9.71, 31.34], [-9.51, 1.7, 53.13], [-5.51, 5.51, 52.78], [-7.83, 3.34, 52.79], [-6.68, 1.7, 51.42], [-3.84, 4.42, 51.4], [-5.25, 3.04, 50.06], [-8.1, 5.8, 50.06], [-9.52, 1.69, 48.49], [-6.68, 4.42, 48.49], [-5.26, 5.78, 46.92], [-8.1, 3.05, 46.92], [-6.68, 1.69, 45.6], [-3.84, 4.42, 45.6], [-5.26, 3.06, 44.28], [-8.1, 5.78, 44.28], [-9.52, 1.69, 42.7], [-6.68, 4.42, 42.7], [-5.26, 5.78, 41.12], [-8.1, 3.05, 41.12], [-6.68, 1.69, 39.8], [-3.84, 4.42, 39.8], [-5.26, 3.06, 38.48], [-8.1, 5.78, 38.48], [-9.53, 1.68, 36.84], [-6.72, 4.38, 36.93], [-5.28, 5.75, 35.4], [-8.03, 3.03, 35.26], [-6.66, 1.53, 33.96], [-3.76, 4.29, 34.35], [-4.69, 2.59, 32.98], [-7.76, 5.55, 32.46], [-5.55, 4.47, 31.34], [-3.83, 7.15, 53.13], [-11.19, 0.06, 52.78], [-2.16, 8.79, 52.79], [-1.0, 7.15, 51.42], [-9.52, 9.87, 51.4], [-10.92, 8.49, 50.06], [-2.43, 0.35, 50.06], [-3.84, 7.14, 48.49], [-1.0, 9.87, 48.49], [-10.94, 0.33, 46.92], [-2.42, 8.5, 46.92], [-1.0, 7.14, 45.6], [-9.51, 9.87, 45.6], [-10.94, 8.51, 44.28], [-2.42, 0.33, 44.28], [-3.84, 7.14, 42.7], [-1.0, 9.87, 42.7], [-10.94, 0.33, 41.12], [-2.42, 8.5, 41.12], [-1.0, 7.14, 39.8], [-9.51, 9.87, 39.8], [-10.94, 8.51, 38.48], [-2.42, 0.33, 38.48], [-3.83, 7.17, 36.91], [-0.96, 9.93, 36.92], [-10.98, 0.33, 35.23], [-2.49, 8.66, 35.39], [-1.01, 7.36, 34.14], [-9.52, 9.94, 33.8], [-0.06, 8.91, 32.62], [-3.0, 1.03, 32.68], [-0.72, 0.7, 30.77], [-3.83, 1.7, 53.13], [-11.19, 5.51, 52.78], [-2.16, 3.34, 52.79], [-1.0, 1.7, 51.42], [-9.52, 4.42, 51.4], [-10.92, 3.04, 50.06], [-2.43, 5.8, 50.06], [-3.84, 1.69, 48.49], [-1.0, 4.42, 48.49], [-10.94, 5.78, 46.92], [-2.42, 3.05, 46.92], [-1.0, 1.69, 45.6], [-9.51, 4.42, 45.6], [-10.94, 3.06, 44.28], [-2.42, 5.78, 44.28], [-3.84, 1.69, 42.7], [-1.0, 4.42, 42.7], [-10.94, 5.78, 41.12], [-2.42, 3.05, 41.12], [-1.0, 1.69, 39.8], [-9.51, 4.42, 39.8], [-10.94, 3.06, 38.48], [-2.42, 5.78, 38.48], [-3.88, 1.63, 36.94], [-0.86, 4.55, 36.94], [-10.84, 5.81, 35.2], [-2.31, 3.06, 35.63], [-1.11, 1.83, 34.05], [-9.45, 4.3, 33.84], [-10.84, 2.81, 32.65], [-2.49, 5.81, 33.1], [-0.78, 4.63, 31.64]], "relaxed_positions_A": [[-4.73, 0.51, 7.35], [-6.62, 1.53, 8.71], [-4.73, 9.2, 8.63], [-6.63, 4.1, 9.18], [-6.63, 9.58, 10.31], [-4.73, 3.81, 10.85], [-6.62, 7.09, 10.93], [-4.73, 1.29, 11.5], [-4.73, 6.82, 12.62], [-6.62, 1.61, 13.18], [-4.73, 9.29, 13.29], [-6.62, 4.11, 13.77], [-6.62, 9.56, 14.99], [-4.73, 3.84, 15.47], [-6.62, 7.06, 15.57], [-4.73, 1.34, 16.05], [-4.73, 6.8, 17.28], [-6.62, 1.61, 17.76], [-4.73, 9.29, 17.86], [-6.62, 4.11, 18.34], [-6.62, 9.56, 19.56], [-4.73, 3.84, 20.04], [-6.62, 7.06, 20.14], [-4.73, 1.34, 20.62], [-4.73, 6.8, 21.85], [-6.62, 1.61, 22.33], [-4.73, 9.29, 22.43], [-6.62, 4.11, 22.91], [-6.62, 9.56, 24.13], [-4.73, 3.84, 24.61], [-6.54, 7.05, 24.74], [-4.77, 1.34, 25.17], [-4.64, 6.73, 26.43], [-6.69, 1.49, 26.82], [-4.57, 9.26, 27.12], [-6.86, 3.92, 27.61], [-6.48, 9.18, 28.63], [-4.95, 3.16, 29.15], [-6.46, 6.79, 29.09], [-4.01, 6.69, 31.6], [-0.95, 0.51, 7.35], [-2.84, 1.53, 8.71], [-0.95, 9.2, 8.63], [-2.84, 4.1, 9.18], [-2.84, 9.58, 10.31], [-0.95, 3.81, 10.85], [-2.84, 7.09, 10.93], [-0.95, 1.29, 11.5], [-0.94, 6.82, 12.62], [-2.84, 1.61, 13.18], [-0.95, 9.29, 13.29], [-2.84, 4.11, 13.77], [-2.84, 9.56, 14.99], [-0.95, 3.84, 15.47], [-2.84, 7.06, 15.57], [-0.95, 1.34, 16.05], [-0.95, 6.8, 17.28], [-2.84, 1.61, 17.76], [-0.95, 9.29, 17.86], [-2.84, 4.11, 18.34], [-2.84, 9.56, 19.56], [-0.95, 3.84, 20.04], [-2.84, 7.06, 20.14], [-0.95, 1.34, 20.62], [-0.95, 6.8, 21.85], [-2.84, 1.61, 22.33], [-0.95, 9.29, 22.43], [-2.84, 4.11, 22.91], [-2.84, 9.56, 24.13], [-0.95, 3.84, 24.61], [-2.76, 7.07, 24.76], [-0.98, 1.35, 25.2], [-0.88, 6.74, 26.47], [-2.88, 1.63, 26.89], [-0.83, 9.3, 27.18], [-3.03, 4.05, 27.72], [-2.64, 9.81, 28.87], [-1.13, 3.42, 29.29], [-2.41, 7.37, 29.81], [-0.21, 7.17, 31.12], [-8.52, 0.51, 7.35], [-10.41, 1.53, 8.71], [-8.52, 9.2, 8.63], [-10.41, 4.1, 9.18], [-10.41, 9.58, 10.31], [-8.52, 3.81, 10.85], [-10.41, 7.09, 10.93], [-8.52, 1.29, 11.5], [-8.52, 6.82, 12.62], [-10.41, 1.61, 13.18], [-8.52, 9.29, 13.29], [-10.41, 4.11, 13.77], [-10.41, 9.56, 14.99], [-8.52, 3.84, 15.47], [-10.41, 7.06, 15.57], [-8.52, 1.34, 16.05], [-8.52, 6.8, 17.28], [-10.41, 1.61, 17.76], [-8.52, 9.29, 17.86], [-10.41, 4.11, 18.34], [-10.41, 9.56, 19.56], [-8.52, 3.84, 20.04], [-10.41, 7.06, 20.14], [-8.52, 1.34, 20.62], [-8.52, 6.8, 21.85], [-10.41, 1.61, 22.33], [-8.52, 9.29, 22.43], [-10.41, 4.11, 22.91], [-10.41, 9.56, 24.13], [-8.52, 3.84, 24.61], [-10.38, 7.08, 24.78], [-8.58, 1.33, 25.16], [-8.41, 6.71, 26.44], [-10.45, 1.58, 26.9], [-8.32, 9.27, 26.95], [-10.39, 4.01, 27.78], [-10.18, 9.75, 28.68], [-8.59, 3.43, 29.32], [-10.05, 7.18, 29.27], [-8.1, 7.29, 30.82], [-9.5, 7.16, 53.11], [-5.51, 0.07, 52.77], [-7.83, 8.8, 52.78], [-6.67, 7.16, 51.41], [-3.83, 9.88, 51.38], [-5.24, 8.5, 50.05], [-8.1, 0.36, 50.05], [-9.51, 7.15, 48.48], [-6.67, 9.88, 48.48], [-5.25, 0.34, 46.9], [-8.09, 8.51, 46.9], [-6.67, 7.15, 45.58], [-3.83, 9.88, 45.58], [-5.25, 8.52, 44.26], [-8.09, 0.34, 44.26], [-9.51, 7.15, 42.69], [-6.67, 9.88, 42.69], [-5.25, 0.34, 41.11], [-8.09, 8.51, 41.11], [-6.67, 7.15, 39.79], [-3.83, 9.88, 39.79], [-5.25, 8.52, 38.47], [-8.09, 0.34, 38.47], [-9.49, 7.16, 36.85], [-6.75, 9.79, 36.89], [-5.32, 0.25, 35.39], [-8.13, 8.5, 35.17], [-6.63, 7.1, 33.96], [-3.81, 10.07, 33.95], [-5.1, 8.49, 32.64], [-8.24, 0.58, 32.47], [-6.96, 9.72, 31.33], [-9.5, 1.7, 53.11], [-5.51, 5.52, 52.77], [-7.83, 3.35, 52.78], [-6.67, 1.71, 51.41], [-3.83, 4.43, 51.38], [-5.24, 3.05, 50.05], [-8.1, 5.81, 50.05], [-9.51, 1.7, 48.48], [-6.67, 4.43, 48.48], [-5.25, 5.79, 46.9], [-8.09, 3.06, 46.9], [-6.67, 1.7, 45.58], [-3.83, 4.43, 45.58], [-5.25, 3.06, 44.26], [-8.09, 5.79, 44.26], [-9.51, 1.7, 42.69], [-6.67, 4.43, 42.69], [-5.25, 5.79, 41.11], [-8.09, 3.06, 41.11], [-6.67, 1.7, 39.79], [-3.83, 4.43, 39.79], [-5.25, 3.06, 38.47], [-8.09, 5.79, 38.47], [-9.53, 1.69, 36.83], [-6.72, 4.39, 36.92], [-5.3, 5.77, 35.39], [-8.03, 3.04, 35.25], [-6.67, 1.53, 33.96], [-3.79, 4.29, 34.35], [-4.71, 2.59, 32.97], [-7.76, 5.56, 32.44], [-5.55, 4.48, 31.32], [-3.83, 7.16, 53.11], [-11.19, 0.07, 52.77], [-2.15, 8.8, 52.78], [-1.0, 7.16, 51.41], [-9.51, 9.88, 51.38], [-10.92, 8.5, 50.05], [-2.42, 0.36, 50.05], [-3.83, 7.15, 48.48], [-1.0, 9.88, 48.48], [-10.93, 0.34, 46.9], [-2.41, 8.51, 46.9], [-0.99, 7.15, 45.58], [-9.51, 9.88, 45.58], [-10.93, 8.52, 44.26], [-2.41, 0.34, 44.26], [-3.83, 7.15, 42.69], [-1.0, 9.88, 42.69], [-10.93, 0.34, 41.11], [-2.41, 8.51, 41.11], [-0.99, 7.15, 39.79], [-9.51, 9.88, 39.79], [-10.93, 8.52, 38.47], [-2.41, 0.34, 38.47], [-3.83, 7.18, 36.9], [-0.96, 9.93, 36.91], [-10.98, 0.33, 35.22], [-2.48, 8.66, 35.37], [-1.0, 7.35, 34.13], [-9.51, 9.95, 33.79], [-0.06, 8.93, 32.6], [-3.01, 1.05, 32.64], [-0.72, 0.7, 30.73], [-3.83, 1.7, 53.11], [-11.19, 5.52, 52.77], [-2.15, 3.35, 52.78], [-1.0, 1.71, 51.41], [-9.51, 4.43, 51.38], [-10.92, 3.05, 50.05], [-2.42, 5.81, 50.05], [-3.83, 1.7, 48.48], [-1.0, 4.43, 48.48], [-10.93, 5.79, 46.9], [-2.41, 3.06, 46.9], [-0.99, 1.7, 45.58], [-9.51, 4.43, 45.58], [-10.93, 3.06, 44.26], [-2.41, 5.79, 44.26], [-3.83, 1.7, 42.69], [-1.0, 4.43, 42.69], [-10.93, 5.79, 41.11], [-2.41, 3.06, 41.11], [-0.99, 1.7, 39.79], [-9.51, 4.43, 39.79], [-10.93, 3.06, 38.47], [-2.41, 5.79, 38.47], [-3.88, 1.64, 36.93], [-0.86, 4.55, 36.93], [-10.84, 5.81, 35.19], [-2.31, 3.06, 35.6], [-1.11, 1.83, 34.03], [-9.47, 4.3, 33.84], [-10.83, 2.8, 32.61], [-2.49, 5.8, 33.09], [-0.79, 4.63, 31.62]], "largest_force_eV_per_A": 0.035}, "notes_on_the_results": {"warnings": ["AlInP₂'s bare levels, and so the dipole, are those of its partly filled plane, and may be far from a real surface's. So may the line-up, where the crystals hardly bond.", "The joined cell has rearranged, moving an atom of In in AlInP₂ by 1.8 Å, and another search could end elsewhere.", "The crystals have begun to react or mix, and the values include that. These atoms have lost at least half of their shortest bonds to their own crystal, and are bonded to the other: 1 Ge of GeSe (from Se to P).", "The calculated cell of GeSe differs in shape from its measured one by over 5%, so the fit and the strains may not be the real crystal's."]}, "run_times": ["structure search with the learned potential PET-MAD and D3 (248 atoms): 548 s on 16 vCPUs (AMD EPYC).", "r²SCAN+rVV10 potentials and edges of a bulk crystal in our DFT code, 2 runs (4 to 8 atoms): 5 to 7 s each on 16 vCPUs (AMD EPYC).", "HSE06 band edges of a bulk crystal in our DFT code, 2 runs (4 to 8 atoms): 7 to 10 s each on 16 vCPUs (AMD EPYC).", "r²SCAN+rVV10 relaxation of a slab in our DFT code, 3 runs (120 to 248 atoms): 120 to 982 s each on 16 vCPUs (Intel Xeon).", "r²SCAN+rVV10 single point of a slab in our DFT code, 3 runs (120 to 248 atoms): 64 to 564 s each on 16 vCPUs (Intel Xeon)."]}